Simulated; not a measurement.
{"material": "amorphous SiO₂/largely crystalline HfO₂ with an oxide layer of 75% Ba and 25% Tb", "family": "dipole layers between amorphous silica and largely crystalline hafnia", "design": {"dopant": "Tb", "codopant": "Ba", "share": 75}, "added_cations_1e14_per_cm2": {"Ba": 5.44, "Tb": 1.81}, "method": "Learned potentials made this structure. NEP89 quenched the two films, and PET-MAD relaxed them, and then, with every mass set to 25 u, melted the middle of the stack at 5000 K, held it at 3200 K for 4.5 ps, cooled it to 1400 K in 9 ps and then to 100 K, and relaxed it. r²SCAN in our DFT code at 500 eV (PAW, Γ point, dipole correction) then relaxed it for up to 12 steps, towards 0.12 eV/Å. Atoms tagged 0 stayed where the potentials put them, and those tagged 2 moved as one body. The undoped stacks' and crystalline oxides' values were calculated beforehand in our DFT code, with the same PAW files. A threshold shift is the vacuum step of a blank, which is the same stack with a layer of HfO₂, less this stack's. The learned potential is poor for open 4f shells, so it melted Y in place of Tb, and only the DFT relaxation tells the two apart. There Tb is trivalent, with its 4f electrons held in the core, so their levels are left out of the gap.", "check_against_measurements": "This method missed its check: for six elements, differences between mean shifts were 0.32 V off, where 0.25 was allowed and predicting no change gives 0.44. That supports a large change's direction, and not its size. The other quantities are unchecked. No measured shift was compared for Ba. No measured shift was compared for Tb.", "limits": "There is no silicon channel, gate metal or fixed charge, and the layer was put at the interface by hand. The potentials have no explicit long-range electrostatics. PET-MAD's energies favour large dipoles more than r²SCAN's do, so it probably exaggerates differences between layers. The slab's free faces can set its gap. The melt's height is fixed by an assumed volume for each oxide, which the added thickness mostly repeats.", "note": "This is one small glass. Its step scatters from glass to glass by 0.6 to 1.2 V, depending on the layer, so only the mean of many is a prediction. A state's shares are as our DFT code divides it among the atoms, and another division would give other shares.", "caution": "Some of these results are doubtful; see the notes after them.", "zero_of_the_shifts": "The blank only adds HfO₂ to HfO₂, which should shift nothing, yet its vacuum step lies 0.26 ± 0.05 V from that of the stack with no layer, for an unknown cause. So the zero of these shifts is unsure by about that much, and those from the blank were mostly more negative than the measured ones.", "threshold_shift_of_all_cells_V": {"mean": -1.059, "standard_error": 0.084, "cells": 127, "mean_from_the_stack_with_no_layer": -0.798}, "r2SCAN": {"vacuum_step_hafnia_less_silica_eV": -0.484, "slab_gap_eV": 4.147, "highest_filled_state_shares": {"O": 0.94, "Si": 0.0, "Hf": 0.02, "Tb": 0.02, "Ba": 0.02}, "lowest_empty_state_shares": {"O": 0.67, "Si": 0.12, "Hf": 0.03, "Tb": 0.02, "Ba": 0.16}, "threshold_shift_V": -1.515, "largest_force_left_eV_per_angstrom": 0.102, "dopants": {"Ba": {"effective_coordination_number": 5.11, "oxygen_bond_angstrom": 2.686, "share_of_its_oxygens_on_Si": 0.54, "share_of_its_oxygens_on_Hf": 0.42}, "Tb": {"effective_coordination_number": 4.74, "oxygen_bond_angstrom": 2.212, "share_of_its_oxygens_on_Si": 0.33, "share_of_its_oxygens_on_Hf": 0.56}}, "Si_O_Si_bridges": 44, "oxygens_on_one_Si": 8, "O_O_bonds": 0}, "HSE06_on_that_structure": {"vacuum_step_hafnia_less_silica_eV": -0.602, "slab_gap_eV": 5.119}, "structure_from_the_learned_potentials": {"cell_angstrom": [10.5, 10.5, 30.0], "elements": "O O O O Si O O Si O O O Si O O Si O O Si O O O O O O O O O O Si O Si O Si O O Si O Si O O O O Si O Si O O Si O O Si Si Si O O Si O O O O O Si Si O Si Si O Si Si Si O O O O O O O O O O O Hf Hf O Hf Hf O O O O O O O O O O O O O Hf O Hf O Hf O O O Hf O O O O Hf O O O O O Hf O Hf O Hf Hf Hf Hf Hf Hf Hf Hf O O O Hf Hf O O Hf O O O Hf O Hf Tb O Ba O O Ba O Ba Ba Tb O Ba O Ba O O O", "tags": "10111101010011110011001101001001100010001001010101010111000000010100100111211111222121211122212122222212121112221111221211211111212212222222111211111111111111111", "positions_angstrom": [[0.957, 1.84, 10.165], [8.316, 8.392, 5.646], [6.128, 3.803, 11.109], [0.424, 2.968, 12.35], [0.325, 2.556, 14.028], [8.473, 10.453, 13.889], [6.318, 6.711, 5.468], [5.746, 2.305, 11.674], [1.421, 1.264, 5.722], [3.584, 10.133, 10.347], [6.534, 1.057, 6.147], [5.37, 5.598, 6.159], [5.647, 8.901, 10.106], [4.323, 5.221, 9.858], [1.302, 7.606, 12.629], [9.126, 2.433, 14.021], [9.181, 1.003, 5.788], [1.27, 0.757, 9.019], [1.823, 7.758, 14.115], [9.115, 1.33, 11.559], [0.269, 9.429, 5.922], [5.67, 9.144, 5.954], [10.235, 8.099, 12.269], [3.16, 7.563, 9.149], [2.613, 5.385, 7.763], [6.458, 6.495, 10.802], [7.86, 4.992, 8.324], [8.038, 2.604, 7.504], [5.415, 5.305, 11.186], [3.978, 0.631, 5.922], [2.709, 4.539, 6.378], [9.386, 6.105, 10.35], [6.775, 8.101, 10.922], [3.137, 3.019, 6.676], [5.168, 0.045, 8.22], [8.206, 8.943, 8.547], [1.31, 9.689, 9.554], [0.126, 0.5, 6.305], [1.202, 4.577, 5.786], [2.591, 0.856, 8.092], [4.304, 2.206, 12.322], [9.595, 8.329, 7.968], [6.825, 8.054, 6.229], [8.652, 6.224, 12.982], [2.78, 1.459, 6.591], [5.82, 1.137, 10.49], [8.992, 4.563, 5.984], [9.766, 6.511, 11.884], [10.44, 6.802, 5.994], [6.866, 1.796, 12.772], [10.389, 5.257, 6.467], [2.608, 8.827, 10.072], [3.793, 6.082, 8.603], [2.34, 8.222, 11.551], [9.499, 3.572, 10.063], [8.394, 1.305, 13.056], [3.939, 5.173, 5.491], [8.042, 10.459, 7.981], [7.034, 8.044, 7.858], [0.086, 0.824, 7.918], [4.993, 6.322, 7.56], [9.786, 8.22, 6.353], [7.77, 4.099, 6.974], [8.132, 8.631, 10.13], [9.235, 4.966, 9.193], [5.093, 10.372, 9.797], [6.305, 4.276, 6.316], [5.329, 0.082, 6.597], [10.158, 2.432, 11.014], [7.97, 1.132, 6.869], [10.423, 5.112, 8.101], [6.746, 8.591, 12.425], [7.904, 3.271, 16.908], [7.226, 6.299, 17.038], [5.676, 7.035, 24.478], [10.102, 7.05, 20.836], [4.496, 3.613, 20.896], [2.251, 8.458, 19.799], [6.98, 0.145, 20.426], [5.991, 1.5, 18.258], [8.438, 1.783, 22.716], [1.718, 8.78, 24.104], [4.305, 0.031, 23.005], [4.506, 10.464, 20.884], [9.552, 3.533, 23.005], [5.94, 5.377, 20.476], [5.717, 5.278, 22.522], [9.473, 1.924, 18.744], [4.749, 8.744, 18.887], [3.404, 3.453, 17.245], [8.118, 7.029, 24.53], [2.866, 0.031, 24.529], [3.189, 5.282, 22.717], [2.034, 5.616, 19.37], [0.425, 7.033, 24.476], [1.398, 0.324, 19.787], [5.676, 3.531, 24.48], [0.468, 8.779, 22.519], [2.866, 3.531, 24.532], [1.718, 5.281, 24.104], [8.117, 0.03, 24.529], [6.97, 8.78, 24.106], [3.564, 7.1, 17.069], [1.718, 1.779, 24.105], [10.218, 8.656, 18.468], [0.466, 5.282, 22.518], [9.693, 10.493, 20.943], [0.327, 8.938, 20.293], [4.564, 6.985, 20.884], [3.189, 1.782, 22.716], [8.44, 8.78, 22.715], [8.438, 5.282, 22.714], [4.37, 1.682, 17.094], [0.998, 1.192, 14.468], [4.683, 5.316, 18.913], [7.305, 8.76, 18.313], [8.117, 3.532, 24.532], [5.716, 1.773, 22.522], [3.464, 7.008, 19.058], [0.466, 1.772, 22.52], [3.234, 3.776, 19.252], [9.546, 5.349, 18.659], [6.969, 1.779, 24.106], [6.251, 8.821, 20.287], [3.235, 10.246, 19.315], [0.292, 5.203, 20.325], [0.106, 1.756, 20.354], [8.435, 3.596, 18.683], [4.303, 3.532, 23.009], [5.742, 1.689, 20.274], [2.866, 7.03, 24.53], [5.717, 8.779, 22.522], [1.447, 3.301, 20.041], [9.555, 0.032, 23.003], [6.969, 5.281, 24.107], [3.189, 8.781, 22.715], [0.426, 3.533, 24.474], [4.304, 7.033, 23.006], [5.676, 0.032, 24.478], [0.425, 0.031, 24.476], [6.89, 3.568, 19.972], [8.703, 7.366, 17.9], [7.147, 6.936, 20.219], [9.555, 7.032, 23.003], [8.138, 8.318, 14.062], [3.767, 1.78, 19.297], [4.852, 10.244, 13.6], [0.866, 6.026, 12.176], [4.476, 5.423, 12.461], [2.864, 5.351, 15.25], [3.19, 0.058, 17.315], [7.754, 0.681, 16.622], [8.736, 4.887, 15.234], [5.73, 7.832, 16.953], [6.347, 8.78, 15.21], [2.638, 3.896, 11.474], [5.33, 1.24, 15.511], [1.043, 9.488, 15.981], [9.584, 3.61, 20.859], [0.738, 3.922, 14.761], [9.283, 7.808, 16.022]]}, "structure_after_r2SCAN": {"cell_angstrom": [10.5, 10.5, 30.0], "elements": "O O O O Si O O Si O O O Si O O Si O O Si O O O O O O O O O O Si O Si O Si O O Si O Si O O O O Si O Si O O Si O O Si Si Si O O Si O O O O O Si Si O Si Si O Si Si Si O O O O O O O O O O O Hf Hf O Hf Hf O O O O O O O O O O O O O Hf O Hf O Hf O O O Hf O O O O Hf O O O O O Hf O Hf O Hf Hf Hf Hf Hf Hf Hf Hf O O O Hf Hf O O Hf O O O Hf O Hf Tb O Ba O O Ba O Ba Ba Tb O Ba O Ba O O O", "tags": "10111101010011110011001101001001100010001001010101010111000000010100100111211111222121211122212122222212121112221111221211211111212212222222111211111111111111111", "positions_angstrom": [[0.966, 1.857, 10.145], [8.316, 8.392, 5.646], [6.123, 3.771, 11.013], [0.411, 2.997, 12.314], [0.278, 2.61, 13.994], [8.476, 10.485, 13.807], [6.318, 6.711, 5.468], [5.746, 2.281, 11.606], [1.421, 1.264, 5.722], [3.583, 10.118, 10.335], [6.534, 1.057, 6.147], [5.37, 5.598, 6.159], [5.598, 8.821, 10.01], [4.297, 5.221, 9.858], [1.26, 7.645, 12.565], [9.087, 2.484, 13.95], [9.181, 1.003, 5.788], [1.27, 0.757, 9.019], [1.769, 7.836, 14.043], [9.109, 1.345, 11.505], [0.269, 9.429, 5.922], [5.67, 9.144, 5.954], [10.217, 8.148, 12.163], [3.149, 7.566, 9.103], [2.613, 5.385, 7.763], [6.474, 6.454, 10.721], [7.86, 4.992, 8.324], [8.038, 2.604, 7.504], [5.436, 5.276, 11.141], [3.978, 0.631, 5.922], [2.709, 4.539, 6.378], [9.385, 6.138, 10.299], [6.725, 8.067, 10.869], [3.137, 3.019, 6.676], [5.168, 0.045, 8.22], [8.206, 8.943, 8.547], [1.308, 9.689, 9.536], [0.126, 0.5, 6.305], [1.202, 4.577, 5.786], [2.591, 0.856, 8.092], [4.276, 2.187, 12.187], [9.595, 8.329, 7.968], [6.825, 8.054, 6.229], [8.584, 6.299, 12.881], [2.78, 1.459, 6.591], [5.861, 1.057, 10.482], [8.992, 4.563, 5.984], [9.735, 6.563, 11.828], [10.44, 6.802, 5.994], [6.853, 1.827, 12.721], [10.389, 5.257, 6.467], [2.605, 8.819, 10.035], [3.793, 6.082, 8.603], [2.34, 8.19, 11.496], [9.499, 3.582, 10.047], [8.377, 1.344, 12.996], [3.939, 5.173, 5.491], [8.042, 10.459, 7.981], [7.034, 8.044, 7.858], [0.086, 0.824, 7.918], [4.993, 6.322, 7.56], [9.786, 8.22, 6.353], [7.77, 4.099, 6.974], [8.097, 8.641, 10.127], [9.235, 4.966, 9.193], [5.096, 10.324, 9.786], [6.305, 4.276, 6.316], [5.329, 0.082, 6.597], [10.16, 2.444, 10.99], [7.97, 1.132, 6.869], [10.423, 5.112, 8.101], [6.608, 8.573, 12.356], [7.688, 3.389, 16.709], [7.025, 6.398, 16.867], [5.47, 7.198, 24.193], [9.891, 7.204, 20.528], [4.27, 3.793, 20.612], [2.043, 8.632, 19.515], [6.771, 0.292, 20.193], [5.819, 1.606, 18.013], [8.233, 1.946, 22.43], [1.513, 8.943, 23.819], [4.099, 0.194, 22.72], [4.296, 10.622, 20.608], [9.347, 3.696, 22.72], [5.72, 5.521, 20.194], [5.511, 5.441, 22.237], [9.278, 2.047, 18.478], [4.552, 8.888, 18.65], [3.267, 3.603, 16.962], [7.912, 7.192, 24.245], [2.66, 0.194, 24.243], [2.984, 5.445, 22.431], [1.824, 5.77, 19.082], [0.22, 7.196, 24.191], [1.192, 0.479, 19.426], [5.47, 3.694, 24.194], [0.263, 8.942, 22.234], [2.661, 3.694, 24.247], [1.512, 5.444, 23.819], [7.912, 0.193, 24.243], [6.765, 8.943, 23.82], [3.31, 7.306, 16.822], [1.513, 1.942, 23.819], [9.971, 8.824, 18.213], [0.261, 5.445, 22.233], [9.514, 10.657, 20.661], [0.136, 9.102, 20.018], [4.36, 7.138, 20.612], [2.984, 1.945, 22.43], [8.235, 8.943, 22.43], [8.232, 5.445, 22.429], [4.24, 1.826, 16.814], [0.94, 1.24, 14.414], [4.476, 5.492, 18.616], [7.112, 8.882, 18.097], [7.912, 3.696, 24.246], [5.511, 1.936, 22.237], [3.247, 7.169, 18.806], [0.26, 1.935, 22.235], [3.04, 3.931, 18.958], [9.354, 5.46, 18.395], [6.764, 1.942, 23.821], [6.045, 8.975, 20.046], [3.054, 10.412, 19.022], [0.106, 5.346, 20.058], [-0.063, 1.902, 20.067], [8.234, 3.713, 18.474], [4.098, 3.695, 22.723], [5.538, 1.838, 20.017], [2.661, 7.194, 24.244], [5.512, 8.942, 22.236], [1.254, 3.46, 19.755], [9.349, 0.195, 22.718], [6.764, 5.444, 23.821], [2.984, 8.944, 22.43], [0.22, 3.696, 24.189], [4.099, 7.196, 22.72], [5.471, 0.195, 24.192], [0.22, 0.194, 24.191], [6.67, 3.706, 19.733], [8.492, 7.434, 17.776], [6.951, 7.057, 19.935], [9.349, 7.195, 22.718], [8.053, 8.375, 13.991], [3.58, 1.941, 19.011], [4.686, 10.248, 13.49], [0.818, 6.054, 12.163], [4.55, 5.416, 12.449], [2.809, 5.449, 15.1], [3.097, 0.178, 17.025], [7.653, 0.756, 16.495], [8.676, 4.981, 15.135], [5.543, 7.946, 16.762], [6.262, 8.936, 15.071], [2.635, 3.927, 11.519], [5.211, 1.389, 15.251], [0.934, 9.498, 15.915], [9.388, 3.757, 20.571], [0.669, 3.985, 14.711], [9.158, 7.751, 15.884]]}, "notes_on_the_results": {"known_limit": "Where our DFT code holds a lanthanide's 4f shell in the core, it uses pslibrary's PAW files with an added f projector. That projector was set by agreement with VASP, so a repeat in VASP isn't wholly independent. "}, "run_times": ["melt and quench of 2 cells with the learned potential PET-MAD, 64 runs (161 atoms): 2,252 to 5,806 s each on 4 vCPUs (AMD EPYC, Intel Xeon).", "r²SCAN relaxation in our DFT code, 127 runs (161 atoms): 147 to 1,047 s each on 16 vCPUs (AMD EPYC, Intel Xeon).", "HSE06 single point in our DFT code, 4 runs (161 atoms): 501 to 868 s each on 16 vCPUs (AMD EPYC, Intel Xeon)."]}